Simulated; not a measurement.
{"formula": "SrAg2MnV2O8", "space_group": "C2/c", "property": "band gap", "method": {"name": "HSE06, without phonons or spin–orbit coupling", "program": "dft", "known_error": "In our tests on 44 magnetic insulators of 3d metals, HSE06 missed the measured gap, mostly an edge of absorption, by 0.7 eV on average, and was usually too wide."}, "notes": ["The least direct gap is taken within one spin.", "Excitations within a partly filled d shell can absorb light far below this gap.", "Coordinates of k are in the reciprocal axes of the conventional cell.", "The remaining notes are on the crystal's structure and ground state.", "r²SCAN+U can choose the wrong magnetic order, or give one to a crystal that really has none."], "caution": "The crystal's structure or ground state is in some doubt; see the notes after the results.", "values": {"band_gap_eV": 2.92, "gap_type": "between opposite spins", "valence_top_at": "zone-boundary point k = (1, 0, 0)", "conduction_bottom_at": "Γ", "least_direct_gap_eV": 3.23, "least_direct_gap_at": "zone-boundary point k = (0.5, 0.5, 0)", "sizes_of_the_largest_moments_within_atomic_spheres_μB": {"Mn": 4.18}}, "structure": {"cell": {"a": 9.764, "b": 5.605, "c": 13.789, "beta": 90.55}, "sites": [["Ag", "8f", 0.1623, 0.4484, 0.0959], ["Sr", "4e", 0, 0.9169, 0.25], ["Mn", "4a", 0, 0, 0], ["V", "8f", 0.1735, 0.4607, 0.3696], ["O", "8f", 0.0724, 0.2088, 0.3812], ["O", "8f", 0.112, 0.308, 0.9401], ["O", "8f", 0.1589, 0.097, 0.5977], ["O", "8f", 0.1677, 0.4408, 0.7536]], "relaxed_in": "r²SCAN+U (U = 1.7 eV on Mn and 1 eV on V)", "starting_structure": "a measured one from the Crystallography Open Database"}, "ground_state": {"method": "r²SCAN+U", "program": "dft", "energy_above_hull_meV_per_atom": 23, "band_gap_eV": 1.99, "magnetic_order": "ferromagnetic", "kind_of_order_is_decided_in_this_method": false}, "notes_on_the_results": {"notes": ["The valence top is in the majority spin, and the conduction bottom in the other.", "The remaining notes are on the crystal's structure and ground state.", "The magnetic order is undecided, since the lowest states are too close to rank with confidence."]}, "run_times": {"this_property": ["HSE06 single point with band energies (28 atoms, 30 k-points, bands at 4 k-points, spin-polarised): 89 s on 16 vCPUs (AMD EPYC)."]}}